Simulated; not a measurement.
{"formula": "Y8CuAl2", "space_group": "C2/m", "property": "magnetic ground state among collinear orders", "method": {"name": "r²SCAN", "program": "dft", "known_error": "On metals with no moment on V to Ni or in an f shell in our tests, it told rightly whether a magnet has a net moment or is an antiferromagnet in 4 of 7, gave moments to 7 of 18 that have no magnetic order, and made weak magnets' moments several times too large. Its competing phases and elements may have used any of our builds. Put on one zero, their energies agreed within 0.13 meV per atom in nine of ten, but about one magnetic run in fifty ended in another state."}, "notes": ["The moments are spins alone, and a site's is that within a sphere whose radius is about 0.4 of its atom's shortest bond.", "A label such as Y1 counts that element's sites, in the structure's order.", "The polarisation is averaged over about 0.1 eV."], "caution": "Some of these results are doubtful; see the notes after them.", "structure": {"cell": {"a": 18.598, "b": 5.039, "c": 6.688, "beta": 104.88}, "sites": [["Y", "4i", 0.0921, 0, 0.4564], ["Y", "4i", 0.1526, 0, 0.9729], ["Y", "4i", 0.2905, 0, 0.6943], ["Y", "4i", 0.4786, 0, 0.2172], ["Cu", "2a", 0, 0, 0], ["Al", "4i", 0.315, 0, 0.2557]], "relaxed_in": "r²SCAN", "starting_structure": "a calculated one from the Alexandria database"}, "values": {"magnetic_order": "ferromagnetic", "kind_of_order_is_decided_in_this_method": false, "net_moment_μB_per_formula_unit": 1.37, "magnetisation_T": 0.053, "site_moments_μB": {"Y1": 0.06, "Y2": 0.1, "Y3": 0.07, "Y4": 0.05}, "spin_polarisation_at_fermi_level_percent": 4, "list_of_orders": [{"order": "parallel spins", "energy_meV_per_magnetic_atom": 0}, {"order": "no moments", "energy_meV_per_magnetic_atom": 2.9}]}, "ground_state": {"method": "r²SCAN", "program": "dft", "energy_above_hull_meV_per_atom": 54}, "notes_on_the_results": {"notes": ["By their coarse meshes of k-points, the list's energies can be several meV off.", "The magnetic order is undecided, since the lowest states are too close to rank with confidence. One of them has no moments, and the values are for another. DFT often gives a metal weak moments that the real one lacks, so this one's may not be real.", "This is the lowest state found from nine collinear starts. The list's distances and energies, per magnetic atom, are from rougher runs with fewer k-points, on the structure relaxed from parallel spins. With the full k-points, and relaxed only where that promised a gain, the best other state lies 2.6 meV per magnetic atom higher. The atoms that count as magnetic here are 3/4 of the Y."]}}